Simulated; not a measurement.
{"property": "binding of a point defect to a dislocation", "host": "C", "host_structure": "diamond-cubic", "dislocation": "Frank partial of interstitial type", "burgers_vector": "1/3⟨111⟩, 2.06 Å long", "line": "⟨110⟩", "fault_plane": "{111}", "form": "5/7 ring, with every atom fourfold (rings as seen along the line)", "defect": "Ge in place of C", "series": ["Substitutes for C, and its vacancy, at the Frank partial of interstitial type in diamond, by defect", "Ge in place of C at the dislocations of diamond, by dislocation", "Substitutional Ge at the Frank partial of interstitial type in diamond-cubic elements, by host"], "definition": "The defect's energy in the perfect crystal less that at its best place found at the core, each over the same cell without it, so that a positive value means attraction. The defect is defined by the atoms added and removed, and may take any shape. The main value has the Fermi level at the middle of each method's own gap, and on each side the charge that HSE06 makes stable there, among those found. The cores' own bands keep their filling.", "cell": "A periodic cell of 624 atoms, 10.1 Å long along the line, has two straight dislocations of opposite sign, joined by a ribbon of extrinsic stacking fault. Each lies 13 Å from the nearest other, and the cell was strained to cancel its mean stress, except along the line. One dislocation takes the defect.", "method": "Plane-wave PAW DFT in our DFT code, at 0 K, with no vibrations or spin–orbit coupling. Every run has a cutoff of 330 eV (the middle of its fade, and below the program's default for many elements) and Gaussian smearing of 0.01 eV. r²SCAN relaxed the structures, at its own lattice. The values in HSE06 and a dielectric-dependent r²SCAN hybrid (17.3% exact exchange, which is 1/ε∞ in r²SCAN) are single points on those. Each supercell's energy follows our DFT code's search for lower electronic states, magnetic ones included. The reference is a perfect supercell of 576 atoms with the same length along the line. Forces are under 0.02 eV/Å, at the k-point (¼, ¼, ¼). Charged cells have Kumagai and Oba's correction, with r²SCAN's static permittivity (a mean of 5.8), and the two cells are aligned by the potential at the atoms farthest from the cores. A charge counts only where our own test finds its carriers bound to the defect, and not spread through the cell or along a core. A carrier that only a hybrid's own relaxation would trap is missed.", "search": "At the core the learned potential PET-MAD made 65 relaxations, from unlike sites and from random leaps. At each charge of the main search another learned potential relaxed 45 starts. DFT relaxed 11 structures: the lowest of those and some sites picked for their strain or bonding, and at other charges its own lowest. The perfect crystal was searched likewise, with 3 in DFT.", "known_errors": "This kind of calculation missed its small check against measurements. In Si, r²SCAN binds neutral O 44% and neutral B 90% more strongly than measured, and neutral Au 53% more weakly, though measurements average over sites. A weaker check of sites, mostly against images of nitride alloys, passed with 9 of 10: in eight cases in GaN, AlN and diamond (four from one experiment) r²SCAN puts the solute on the observed side of the core, as its size alone would, and in GaN it picks the dislocation that gathers more Al, but not the one that gathers more Mg. Binding energies in other hosts, and the charge levels, are unchecked. In 15 repeats, a cell with 1.8 times the atoms changed r²SCAN's binding by 0.025 eV (3%) on average, and by up to 0.08 eV (20%) for a charged dopant in GaAs. In 5, a longer line changed it by 0.016 eV (1%) on average. In 29 random cases, two searches from different seeds, one twice as wide and neither with exchanges of atoms, gave main values within 0.05 eV in 25. For a vacancy and an interstitial in SiC they differed by 0.6 and 0.7 eV (19 and 66%). In 6 cases the energy at some charge differed by over 0.1 eV, so the other charges and the levels are less sure. On 67 bindings in 14 semiconductors, r²SCAN in VASP differed by 0.024 eV (2%) on average, and at most by 0.18 eV (43%), for Cu in InP. That leaves out five in which VASP ended in another spin state, and those in which it gave no value. In 58 tests of r²SCAN, PBEsol and RPBE on small cells, these settings gave forces within 0.5% of those at 600 eV with the default cores.", "charge": {"at_the_core": 0, "in_the_perfect_crystal": 0}, "binding_energy_eV": {"r²SCAN": 3.98, "HSE06": 4.02, "dielectric-dependent r²SCAN hybrid": 4.04}, "agreement": "All find attraction. They span 0.06 eV, or 1% of their mean size.", "by_charge": {"+2": {"r²SCAN at the core": "not calculated", "r²SCAN in the perfect crystal": "leaves holes in a band"}, "0": {"r²SCAN at the core": "4 C at 1.81–1.90 Å, 0.0 μB", "r²SCAN in the perfect crystal": "4 C at 1.77 Å, 0.0 μB", "binding_eV": {"r²SCAN": 3.98, "HSE06": 4.02}}, "−1": {"r²SCAN at the core": "4 C at 1.82–1.92 Å, 1.0 μB", "r²SCAN in the perfect crystal": "not calculated"}, "−2": {"r²SCAN at the core": "5 C at 1.80–1.95 Å, 0.0 μB, but not stable while the clean core is neutral, so the core itself may hold these carriers", "r²SCAN in the perfect crystal": "leaves electrons in a band"}}, "charge_levels": {"about": "Transitions between the charges that count, in eV above the perfect crystal's valence edge, so with no shallow, hydrogen-like ones. HSE06 has only the charges that r²SCAN makes stable in or near its gap, at the core or in the crystal. The core's are given only within the window in which the clean core stays neutral, as judged by the clean array's bands and by opening a bond to trap two carriers. Here it's narrowed by a deeper trap, which separate runs found by relaxing a guest's charged form without the guest.", "r²SCAN": {"crystal's_gap": 4.38, "in_the_perfect_crystal": "none found", "window": [0.14, 3.3], "at_the_core": {"0/−1": 3.12}, "binding_eV_with_the_Fermi_level_at_the_window's_ends": [3.98, 4.16]}, "HSE06": {"crystal's_gap": 5.29, "in_the_perfect_crystal": "none found", "window": [0.15, 3.95], "at_the_core": {"0/−1": 3.78}, "binding_eV_with_the_Fermi_level_at_the_window's_ends": [4.02, 4.19]}}, "by_place": {"about": "r²SCAN's binding at each unlike place that it relaxed, with the charge 0 there and in the perfect crystal.", "columns": ["x from the core's middle (Å)", "y", "the clean site's volume (% over the crystal's)", "nearest atoms", "binding (eV)"], "rows": [[-1.4, 1.5, 18.4, "4 C at 1.81–1.90 Å", 3.98], [-1.5, -0.1, 11.5, "5 C at 1.80–2.20 Å", 3.8], [-0.9, -0.8, 9.3, "4 C at 1.78–1.86 Å", 2.92], [5.0, -7.2, 0.1, "4 C at 1.76–1.77 Å", 0.1, "between the dislocations"], [2.3, -1.2, -14.4, "4 C at 1.71–1.76 Å", -3.71]]}, "structures_in_r²SCAN": {"about": "Of the main states. Atoms are given in Å from the guest, with z along the line, and at the core y normal to {111}. The crystal's nearest neighbours are 1.54 Å apart. A Löwdin charge depends on its basis, and suits only a comparison of the two places.", "clean_core": {"period_ang": 2.52, "in_5.03_ang_of_line": {"rings_of_3_4_5_or_7_atoms": {"5": 4, "7": 6}, "atoms_without_their_four_usual_neighbours": {}}, "shortest_and_longest_bonds_ang": {"C–C": [1.44, 1.8]}, "least_and_greatest_bond_angle_deg": [94, 130]}, "at_the_core": {"ang_from_the_core's_middle": 2.1, "side": "away from the extra half-plane (stretched)", "clean_site's_Voronoi_volume_percent_over_the_crystal's": 18.4, "clean_site's_neighbours": {"C": 4}, "electron's_potential_energy_at_the_clean_site_over_the_far_atoms'_eV": -0.44, "nearest_atoms": "4 C at 1.81–1.90 Å", "ang_off_its_site": 0.14, "host_atoms_that_moved_over_0.3_bonds": 0, "Lowdin_charge_e": 0.97, "moment_added_to_the_cell_muB": 0.0, "atoms": ["Ge 0.00 0.00 0.00", "C -0.94 0.64 1.41", "C -0.93 0.66 -1.42", "C 1.56 1.04 -0.14", "C -0.15 -1.88 0.25", "C 2.22 0.60 1.11", "C -0.10 0.14 2.57", "C -0.09 0.16 -2.57", "C 0.60 -2.36 -0.93", "C -2.36 0.01 -1.28", "C 1.97 -1.78 -0.45", "C -0.88 2.23 1.23", "C -2.37 0.01 1.30", "C 2.37 -0.92 0.94", "C 2.22 0.60 -1.44", "C -0.88 2.23 -1.33", "C -1.64 -2.21 0.13"]}, "in_the_perfect_crystal": {"nearest_atoms": "4 C at 1.77 Å", "ang_off_its_site": 0.0, "host_atoms_that_moved_over_0.3_bonds": 0, "Lowdin_charge_e": 1.05, "moment_added_to_the_cell_muB": 0.0, "relaxation_volume_from_the_cell's_pressure_ang3": 11.0, "atoms": ["Ge 0.00 0.00 0.00", "C 0.84 -0.59 -1.44", "C 0.84 -0.59 1.44", "C -1.67 -0.59 0.00", "C 0.00 1.77 0.00", "C 0.02 -0.01 -2.57", "C 0.02 -0.01 2.57", "C -2.24 -0.01 -1.27", "C -2.24 -0.01 1.27", "C -0.74 2.11 1.27", "C -0.74 2.12 -1.27", "C 1.47 2.11 0.00", "C -1.50 -2.10 0.00", "C 2.23 -0.01 1.30", "C 2.23 -0.01 -1.30", "C 0.75 -2.10 1.30", "C 0.75 -2.10 -1.30"]}}, "run_times": ["r²SCAN relaxation of the host alone in the dipole's cell, with a search for lower electronic states, in our DFT code (624 atoms): 456 s on 8 vCPUs (AMD EPYC).", "a search of a defect's sites and shapes, with the learned potential PET-MAD, 2 runs (576 to 624 atoms): 395 to 512 s each on 16 vCPUs (Intel Xeon).", "r²SCAN relaxation of the defect in the dipole's cell, with a search for lower electronic states, in our DFT code, 11 runs (624 atoms): 16 to 76 s each on one H100.", "relaxations with a learned potential, and not DFT, 7 runs (576 to 624 atoms): 7 to 20 s each on one shared H100.", "r²SCAN relaxation of the host after the guest has left, in the dipole's cell, with a search for lower electronic states, in our DFT code (624 atoms): 16 s on one H100.", "HSE06 single point of the defect in the dipole's cell, with a search for lower electronic states, in our DFT code, 3 runs (624 atoms): 25 to 33 s each on one H100.", "HSE06 single point of the host alone in the dipole's cell, with a search for lower electronic states, in our DFT code (624 atoms): 30 s on one H200.", "r²SCAN relaxation of carriers that the clean core traps, in the dipole's cell, with a search for lower electronic states, in our DFT code, 2 runs (624 atoms): 412 to 2,054 s each on 8 vCPUs (AMD EPYC).", "dielectric-dependent r²SCAN hybrid single point of the defect in the dipole's cell, with a search for lower electronic states, in our DFT code (624 atoms): 31 s on one H100.", "dielectric-dependent r²SCAN hybrid single point of the host alone in the dipole's cell, with a search for lower electronic states, in our DFT code (624 atoms): 30 s on one H200.", "r²SCAN relaxation of the host alone in the perfect supercell, with a search for lower electronic states, in our DFT code (576 atoms): 261 s on 8 vCPUs (AMD EPYC).", "r²SCAN relaxation of the defect in the perfect supercell, with a search for lower electronic states, in our DFT code, 3 runs (576 atoms): 16 to 18 s each on one H100.", "HSE06 single point of the defect in the perfect supercell, with a search for lower electronic states, in our DFT code (576 atoms): 22 s on one H100.", "HSE06 single point of the host alone in the perfect supercell, with a search for lower electronic states, in our DFT code (576 atoms): 25 s on one H200.", "dielectric-dependent r²SCAN hybrid single point of the defect in the perfect supercell, with a search for lower electronic states, in our DFT code (576 atoms): 28 s on one H100.", "dielectric-dependent r²SCAN hybrid single point of the host alone in the perfect supercell, with a search for lower electronic states, in our DFT code (576 atoms): 42 s on one H200."]}